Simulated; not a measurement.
{"formula": "Mg8RuSn2", "space_group": "Immm", "property": "plasma frequency and Fermi velocity", "method": {"name": "r²SCAN", "program": "The DFT code and BoltzTraP2 26.3.1", "known_error": "In our tests on 28 metals, its plasma frequencies missed the measured ones by 13% in the median and were mostly too high, most of all in the magnets Fe and FeSn, at 1.7 and 2.6 times the measured."}, "notes": ["BoltzTraP2 interpolated the bands from 699 irreducible k-points. The sums over the Fermi surface are at 300 K, without spin–orbit coupling. The plasma frequency is Drude's, unscreened. All electrons are taken to have one mean free path λ, which isn't calculated. Correlations that make electrons heavier are left out."], "values": {"plasma_frequency_eV": 3.75, "rms_fermi_velocity_1e5_m_per_s": 6.72, "resistivity_times_mean_free_path_1e-16_ohm_m2": 24.9, "lowest_plasma_frequency_eV": 3.54, "highest_plasma_frequency_eV": 4.06, "resistivity_times_mean_free_path_along_best_axis_1e-16_ohm_m2": 22.1, "resistivity_times_mean_free_path_along_worst_axis_1e-16_ohm_m2": 28.1}, "structure": {"cell": {"a": 4.637, "b": 7.127, "c": 14.142}, "sites": [["Mg", "4g", 0, 0.2313, 0], ["Mg", "4i", 0, 0, 0.1689], ["Mg", "8l", 0, 0.2405, 0.3653], ["Ru", "2b", 0, 0.5, 0.5], ["Sn", "4j", 0.5, 0, 0.3189]], "relaxed_in": "r²SCAN", "starting_structure": "a calculated one from the Alexandria database"}, "ground_state": {"method": "r²SCAN", "program": "dft", "energy_above_hull_meV_per_atom": 64, "magnetic_order": "none"}, "notes_on_the_results": {"notes": ["The plasma frequency is 4.06 eV along c, 3.62 along a and 3.54 along b, with a root mean square of 3.75. On their own k-mesh, these sums have 0.25 states per eV and atom at the Fermi level.", "The resistivity times λ is 22.1 × 10⁻¹⁶ Ω m² along c, 25.3 along a and 28.1 along b, with a harmonic mean of 24.9.", "The remaining notes are on the crystal's structure and ground state.", "The crystal's relaxation began in space group C2/m with 11 atoms in the primitive cell, and ended within 0.03 Å of the higher symmetry of space group Immm."]}, "run_times": {"this_property": ["r²SCAN single point with band energies, 5 runs (11 atoms, 192 k-points): from 10 s (bands at 94 k-points) to 20 s (bands at 699 k-points) on 16 vCPUs (AMD EPYC), summing to 73 s.", "BoltzTraP2, band interpolation and Boltzmann transport, 3 runs (11 atoms, 4 bands): from 6 s (699 irreducible k-points) to 7 s (257 irreducible k-points) on 4 vCPUs, summing to 20 s.", "Together these used 21 vCPU-minutes."]}}